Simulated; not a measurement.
{"formula": "HgZn3Se4", "space_group": "Pmn2_1", "property": "point defect", "of": {"defect": "Se on Hg's site"}, "method": {"name": "HSE06 supercell at one k-point, with the atoms held where r²SCAN+rVV10 left them after a search in PBEsol, and corrected for its size", "program": "VASP 6.6.1, with our DFT code for the band gap and the permittivities, and pydefect 0.10.1 for the correction", "known_error": "This sort of defect wasn't checked systematically, but donors' levels deeper than 0.1 eV were 0.3 eV from measured ones on average, and anion vacancies' 0.5 eV."}, "notes": ["Charges from +4 to −2 were calculated, in a supercell of 48 atoms whose images lie 9.7 Å apart. There, at one mean-value k-point, away from Γ, VASP relaxed 27 defect structures with PBEsol, and then, with r²SCAN+rVV10, the best at each charge that the defect held. A relaxation stops, often at its first step in the second functional, once it is predicted to gain under 4 meV more in the first or 8 meV in the second, and that gain is counted. One that runs out of steps may have up to 50 meV left. The size correction (after Kumagai and Oba) uses a static permittivity of 10.9 to 11.7 by axis.", "Only the nearest neighbours are listed, so longer bonds may be left out.", "The remaining notes are on the crystal's structure and ground state.", "Without spin–orbit coupling, a narrow gap in r²SCAN+rVV10 of a compound of Sb, Te, Hg or Tl can be too wide as well as too narrow."], "caution": "Some of these results are doubtful; see the notes after them.", "values": {"host_band_gap_eV": 1.69, "stable_charges": [1, 0, -2], "further_charges_may_be_stable": true, "transition_levels": [{"charges": "+1/0", "above_valence_band_eV": 0.27, "below_conduction_band_eV": 1.42}, {"charges": "0/-2", "above_valence_band_eV": 1.56, "below_conduction_band_eV": 0.13}]}, "structure": {"cell": {"a": 8.127, "b": 7.031, "c": 6.69}, "sites": [["Hg", "2a", 0, 0.1651, 0], ["Zn", "2a", 0, 0.8261, 0.4948], ["Zn", "4b", 0.2495, 0.3357, 0.4927], ["Se", "2a", 0, 0.161, 0.3953], ["Se", "2a", 0, 0.8109, 0.86], ["Se", "4b", 0.2364, 0.6579, 0.3583]], "relaxed_in": "r²SCAN+rVV10", "starting_structure": "a calculated one from the Alexandria database"}, "ground_state": {"method": "r²SCAN+rVV10", "program": "our DFT code", "energy_above_hull_meV_per_atom": 15, "magnetic_order": "none"}, "notes_on_the_results": {"notes": ["VASP then ran HSE06 on five of the defect's structures and on the perfect cell, with the atoms held. Those are the states that were stable in r²SCAN or might become so, and the hybrid hasn't tested any other charge. The valence-band top is the perfect cell's highest level, moved by r²SCAN's step from its k-point to the true top, and the gap of 1.7 eV is HSE06's by our DFT code. These values leave out spin–orbit coupling, which narrows the ground state's gap by 0.10 eV.", "As the Fermi level rises through the gap, the defect's charge goes from +1 to 0, then −2. (+1/0) lies 0.27 eV above the valence-band top and 1.42 eV below the conduction-band bottom. (0/−2) lies 1.56 eV above the valence-band top and 0.13 eV below the conduction-band bottom. It takes more than one electron at once, but there the charge −1 lies 0.10 eV higher, so near that a negative U isn't shown.", "Counting from the valence-band top, the study from r²SCAN+rVV10's energies, in the same gap, has (+1/0) at 0.29 eV; (0/−2) at 1.44 eV.", "At a charge of +1, with one unpaired electron and 82% of the atoms' spin on two Se, it has 4 Se at 2.56 to 3.10 Å, where Hg had 4 Se at 2.65 Å, and lies 0.6 Å off the site. At a charge of 0, it has 3 Se at 2.56 to 2.60 Å, where Hg had 4 Se at 2.65 Å (of which 1 Se is now 3.43 Å away), and lies 0.9 Å off the site. At a charge of −2, it has 1 Zn at 2.41 Å and 2 Se at 2.43 to 2.79 Å, where Hg had 4 Se at 2.65 Å (of which 2 Se are now 3.48 Å away), and lies 1.5 Å off the site, and one Se atom has moved 0.8 Å away from the defect's site.", "That near the conduction-band bottom, and at so high a charge, (0/−2) may not lie in the gap at all, given the error of the correction for the cell's size."]}, "run_times": {"this_property": ["Our DFT code, r²SCAN single point, 2 runs (16 atoms): 26 s (36 k-points) and 62 s (96 k-points) on 4 vCPUs (Intel Xeon).", "Our DFT code, r²SCAN single point with band energies (16 atoms, 36 k-points, bands at 72 k-points): 19 s on 16 vCPUs (AMD EPYC).", "Our DFT code, r²SCAN single point with band energies, 2 runs (16 atoms): 12 s (36 k-points, bands at 5 k-points) and 51 s (54 k-points, bands at 4 k-points) on 4 vCPUs.", "Our DFT code, HSE06 single point (16 atoms, 54 k-points): 4.9 min on 16 vCPUs (AMD EPYC).", "Our DFT code, r²SCAN DFPT Γ-point phonons, permittivity and Born charges with their ground state (16 atoms, 72 k-points, 150-point k-mesh for the density and further k-points of its own for the field's response): 16 min on 4 vCPUs (Intel Xeon 6975P-C).", "pydefect, finite-size charge corrections, 29 runs: 1 to 4 s each on 4 vCPUs (AMD EPYC), summing to 65 s.", "Its runs, timed or not, include those on the perfect crystal, and the semilocal search for the defect's structures."]}}